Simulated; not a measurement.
{"formula": "Ca3Fe2Re2O12", "space_group": "P1", "property": "effective masses", "method": {"name": "r²SCAN+U without spin–orbit coupling or phonons, as the bare bands' conductivity masses, averaged over each edge's carriers at 300 K", "program": "The DFT code and BoltzTraP2 26.3.1"}, "notes": ["A carrier's mass is the harmonic mean over directions.", "The distance to the next band is the least at one k-point, among the states within 0.1 eV of the edge.", "Spin–orbit coupling on its heavy atoms can change the masses markedly.", "The moments are held in their order, which a real crystal may have lost at 300 K. Another order, even of nearly the same energy, can halve or double a heavy mass.", "Values are capped at 50 mₑ. A heavier mass is only rough, and the interpolation's noise can make it far too light.", "These masses can depend strongly on the U, and with the same U two codes differed by a quarter in one of our tests. Real carriers in such a crystal may hop as small polarons, which are left out.", "The remaining notes are on the crystal's structure and ground state.", "In our tests on oxides, the gap in r²SCAN with a U missed measured ones by 0.5 eV on average, and was about as often too wide as too narrow.", "With spin–orbit coupling a gap in r²SCAN+U is usually too narrow, so it needn't be nearer the real one than the gap without.", "r²SCAN+U can choose the wrong magnetic order, or give one to a crystal that really has none."], "caution": "Some of these results are doubtful; see the notes after them.", "values": {"electron_mass_mₑ": 3.6, "electron_masses_by_direction_mₑ": {"normal to the ac plane": 1.3, "along a": 16, "along c": 42}, "electron_density_of_states_mass_mₑ": 6.4, "effective_density_of_conduction_states_at_300_K_per_cm3": 4.1e+20, "distance_to_the_next_conduction_band_of_its_spin_eV": 0.02, "hole_mass_mₑ": 8.4, "hole_masses_by_direction_mₑ": {"at 2° from [11−1]": 4.6, "at 29° from the normal to the ac plane": 8.2, "at 22° from [101]": "over 50"}, "hole_density_of_states_mass_mₑ": 9.3, "effective_density_of_valence_states_at_300_K_per_cm3": 7.1e+20, "distance_to_the_next_valence_band_of_its_spin_eV": 0.06}, "structure": {"cell": {"a": 5.359, "b": 5.487, "c": 7.716, "alpha": 90.3, "beta": 90.22, "gamma": 89.65}, "sites": [["Ca", "1a", 0, 0, 0], ["Ca", "1a", 0.0168, 0.1062, 0.5056], ["Ca", "1a", 0.5246, 0.4927, 0.0032], ["Fe", "1a", 0.0106, 0.5503, 0.7468], ["Fe", "1a", 0.5156, 0.0365, 0.2551], ["Re", "1a", 0.0179, 0.5549, 0.258], ["Re", "1a", 0.5048, 0.0424, 0.7442], ["O", "1a", 0.1013, 0.5724, 0.013], ["O", "1a", 0.1836, 0.8486, 0.2885], ["O", "1a", 0.2111, 0.8614, 0.7162], ["O", "1a", 0.2907, 0.3538, 0.2848], ["O", "1a", 0.315, 0.3198, 0.7102], ["O", "1a", 0.428, 0.0743, 0.9892], ["O", "1a", 0.5913, 0.0197, 0.5158], ["O", "1a", 0.6973, 0.7728, 0.8056], ["O", "1a", 0.732, 0.7502, 0.195], ["O", "1a", 0.7956, 0.2444, 0.7912], ["O", "1a", 0.818, 0.2761, 0.207], ["O", "1a", 0.9359, 0.5367, 0.4855]], "relaxed_in": "r²SCAN+U (U = 2.5 eV on Fe)", "starting_structure": "a calculated one from the Materials Project"}, "ground_state": {"method": "r²SCAN+U", "program": "dft", "energy_above_hull_meV_per_atom": 29, "magnetic_order": "antiferromagnetic"}, "notes_on_the_results": {"notes": ["Holes: 4.63 mₑ at 2° from [11−1], 8.23 at 29° from the normal to the ac plane and 50 at 22° from [101], with a harmonic mean of 8.40. Their density-of-states mass, with all bands and valleys, is 9.26 mₑ. At the edge's own wavevector, the next band of its spin lies 0.27 eV lower. Among the states within 0.1 eV of the edge, that vertical distance falls to about 0.06 eV.", "The magnetic cell is twice as large as the crystal's primitive cell. That folds the bands, so the next band can be the same one, brought from another wavevector.", "The remaining notes are on the crystal's structure and ground state.", "The ground state's band edges weren't searched for again with spin–orbit coupling, so its gap with that may be too wide."], "on_the_method": {"known_error": "We have no test on magnets or on bands as narrow as its electrons' and holes', whose masses depend strongly on the functional and the U, and whose real carriers often hop as small polarons."}}, "run_times": {"this_property": ["r²SCAN+U single point with band energies, 6 runs (38 atoms, 96 k-points, spin-polarised): from 1.9 min (bands at 2 k-points) to 12 min (bands at 320 k-points) on 16 vCPUs (Intel Xeon), summing to 45 min.", "BoltzTraP2, band interpolation and Boltzmann transport (38 atoms, 20 bands, 592 irreducible k-points): 12 s on 4 vCPUs (AMD EPYC).", "Together these used 12 vCPU-hours."]}}